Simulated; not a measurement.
{"formula": "LaPt4B", "space_group": "P6/mmm", "property": "plasma frequency and Fermi velocity", "method": {"name": "r²SCAN", "program": "The DFT code and BoltzTraP2 26.3.1", "known_error": "In our tests on 28 metals, its plasma frequencies missed the measured ones by 13% in the median and were mostly too high, most of all in the magnets Fe and FeSn, at 1.7 and 2.6 times the measured."}, "notes": ["BoltzTraP2 interpolated the bands from 95 irreducible k-points. The sums over the Fermi surface are at 300 K, without spin–orbit coupling. The plasma frequency is Drude's, unscreened. All electrons are taken to have one mean free path λ, which isn't calculated. Correlations that make electrons heavier are left out."], "values": {"plasma_frequency_eV": 3.89, "rms_fermi_velocity_1e5_m_per_s": 6.07, "resistivity_times_mean_free_path_1e-16_ohm_m2": 21.2, "lowest_plasma_frequency_eV": 2.52, "highest_plasma_frequency_eV": 5.72, "resistivity_times_mean_free_path_along_best_axis_1e-16_ohm_m2": 10.6, "resistivity_times_mean_free_path_along_worst_axis_1e-16_ohm_m2": 42.3}, "structure": {"cell": {"a": 5.497, "c": 7.672}, "sites": [["La", "1a", 0, 0, 0], ["La", "1b", 0, 0, 0.5], ["Pt", "2c", "1/3", "2/3", 0], ["Pt", "6i", 0.5, 0, 0.3], ["B", "2d", "1/3", "2/3", 0.5]], "relaxed_in": "r²SCAN", "starting_structure": "a calculated one from the Materials Project"}, "ground_state": {"method": "r²SCAN", "program": "dft", "energy_above_hull_meV_per_atom": 3, "magnetic_order": "none"}, "notes_on_the_results": {"notes": ["The plasma frequency is 2.52 eV in the ab plane and 5.72 along c, with a root mean square of 3.89. On their own k-mesh, these sums have 0.26 states per eV and atom at the Fermi level.", "The resistivity times λ is 42.3 × 10⁻¹⁶ Ω m² in the ab plane and 10.6 along c, with a harmonic mean of 21.2."]}, "run_times": {"this_property": ["r²SCAN single point with band energies (12 atoms, 245 k-points, bands at 48 k-points): 17 s on 4 vCPUs (AMD EPYC).", "r²SCAN single point with band energies, 2 runs (12 atoms, 245 k-points): 11 s (bands at 95 k-points) and 29 s (bands at 320 k-points) on 16 vCPUs (AMD EPYC).", "BoltzTraP2, band interpolation and Boltzmann transport, 2 runs (12 atoms): 5 s (7 bands, 48 irreducible k-points) and 7 s (8 bands, 95 irreducible k-points) on 4 vCPUs (AMD EPYC).", "Together these used 13 vCPU-minutes."]}}